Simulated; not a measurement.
{"film": "amorphous In–Ga–Zn oxide (In:Ga:Zn = 3:2:1)", "defect": "an oxygen vacancy", "method": "Plane-wave PAW DFT in VASP 6.6.1, with the potentials In_d, Ga_d_GW, Zn, O and H, at 450 eV, in a periodic amorphous cell of about 72 metal atoms, made self-consistent at the one k-point (¼, ¼, ¼). Each run begins with a rough one in PBEsol, which in a charged cell gives a BRMIX warning, as it starts from neutral atoms. Every run is a single point at a structure that r²SCAN relaxed in our DFT code, in a cell that a learned potential had quenched. A defect's structure is a minimum from a search about one site. It needn't be the lowest there, nor its charge the stable one. The cell has one defect for about 100 O, and a uniform background cancels any charge. Its O are matched to the perfect film's by the least movement, which also names any vacant site, and a distance from the defect is from the nearest of that site and its H. The O K edge is the absorption of X-rays by one O's 1s electron, in the dipole approximation, as the mean of three polarisations. The cell is made self-consistent, without spin, with a whole 1s electron or half of one taken from that O and from the cell, in the meta-GGA r²SCAN or LAK. With that density held, the empty levels are found at four special k-points. A line's energy is its level, plus the cost in total energy of the whole hole in the same functional, plus one constant for each method, which puts crystalline ZnO's highest peak at 537.6 eV, the median of seven published spectra, which span 1.1 eV. Lines are Gaussians, 1 eV wide at half height, and there are no vibrations or excitations of a second electron. Everything is for 528 to 548 eV. The edge is where the cross-section first reaches 0.25 Mb, the mean energy is weighted by it, and a peak is a maximum that stands out by 3% of the highest. An initial-state shift is the depth of r²SCAN's 1s level with no hole, less the mean in the perfect cell. For that, the levels of the half of the atoms that lie furthest from the defect are aligned with the perfect cell's. The O is the hydroxyl's, or at a vacancy the one within 4 Å whose level the vacancy changes most, up or down. It's compared with the O at the same site of the perfect film. A film's spectrum would be the mean over all its O. The initial-state shifts aren't corrected for the charged defect's periodic images or background. In, Ga and Zn count as bonded to O within 2.65, 2.35 and 2.5 Å, and to H within 2.45, 2.2 and 2.25, and H to O within 1.3.", "film's_making": "The film is modelled by 8 cubic, periodic and stoichiometric cells of 174 atoms, with no surface and no hydrogen of their own. A learned potential cooled each from a melt, at 10 K/ps from 1,900 to 700 K, at no pressure. r²SCAN relaxed the cells to zero pressure, though a cube keeps a shear stress of about 1 GPa, and aged them: it put a vacancy (neutral, and +2) or a proton at each O, or a hydride beside each metal atom, relaxed, undid that and relaxed again, and kept any form that was over 0.04 eV lower with no O–O or metal–metal bond. A wider search can still find lower ones. A sputtered or ALD film isn't made so, and its structure may differ.", "known_errors": "At three sites in r²SCAN with a whole hole, a 3×3×3 mesh in place of the four k-points changed the cross-section by 1% on average, and moved the edge and peaks by at most 0.1 eV, though a faint peak can come or go. No larger cell was tried, and no second code has repeated a spectrum.", "lab_check": "Six measured peaks of crystalline β-Ga₂O₃, In₂O₃ and Mg(OH)₂ were compared with our nearest ones. On the scale that we had fixed beforehand, from the highest peaks of ZnO and MgO, r²SCAN's with a whole hole were 1.0 eV off on average, or 30% of the peaks' spacing, which misses our bar of 15%. That matched different peaks of MgO, so after seeing the spectra we set the scale here on ZnO alone. On it the miss is 0.5 eV (15%) with a whole hole in either functional, which is no fresh test. Half a hole does as well on the oxides, but gives no separate first peak in the hydroxide. The heights weren't checked, and we found no measured spectrum of a film like these or of a defect.", "series": "O K edges: oxygen vacancies in amorphous In–Ga–Zn oxide (In:Ga:Zn = 3:2:1)", "cell": {"name": "cell 1, site 154", "atoms_with_no_defect": "In36 Ga24 Zn12 O102", "side_Å": 13.07, "film's_density_g/cm³": 6.15}, "charge": "+2", "metals_about_the_vacant_site_in_the_perfect_film": "In3Ga", "atoms_within_4_Å_of_the_defect_or_described_below,_by_their_numbers_in_this_cell,_xyz_in_Å": "the vacant site: 0.00 0.00 0.00; O 101: 0.61 0.32 1.76; In 30: -0.64 -1.57 1.17; O 142: -1.63 0.67 -1.72; In 31: -0.43 -0.84 -2.34; In 8: 2.37 -0.18 0.90; O 166: -0.95 -2.24 -0.96; Ga 50: -1.43 2.21 -0.81; O 76: 1.39 -2.21 0.94; O 83: -2.46 -0.56 1.34; O 78: 2.62 1.07 -0.88; O 131: 1.55 -1.08 -2.71; O 130: 0.00 3.27 -0.56; O 163: -2.04 2.49 0.99; Ga 55: 3.12 -0.34 -1.96; In 2: -2.49 1.06 2.65; Zn 61: 0.92 0.96 3.58; O 132: 3.60 -1.42 -0.46", "about_this_form": ["A wider search in r²SCAN has since found a lower form at this site and charge."], "O": "atom 101", "is": "the most changed O within 4 Å", "neighbours_(and_how_many_O_each_metal_has)": "Zn at 1.95 Å (5 O), In at 2.02 Å (5 O), In at 2.34 Å (6 O)", "from_the_defect_Å": 1.89, "in_the_perfect_film": "Ga at 1.84 Å (4 O), Zn at 1.89 Å (5 O), In at 2.00 Å (5 O)", "moved_from_there_Å": 1.68, "initial-state_shift_in_r²SCAN_eV": -0.38, "of_which_the_change_from_the_perfect_film_eV": -0.43, "absorption_in_the_perfect_film": {"cross-section_in_Mb_at_every_0.5_eV_from_528_eV": {"r²SCAN, whole hole": "0.00 0.00 0.00 0.00 0.00 0.00 0.02 0.08 0.17 0.33 0.52 0.72 0.88 0.96 0.86 0.76 0.82 0.94 0.96 0.92 0.90 0.78 0.60 0.47 0.40 0.38 0.38 0.37 0.42 0.45 0.40 0.37 0.41 0.42 0.41 0.40 0.38 0.36 0.36 0.36 0.37", "r²SCAN, half a hole": "0.00 0.00 0.00 0.00 0.00 0.01 0.04 0.10 0.19 0.32 0.46 0.61 0.74 0.81 0.84 0.82 0.87 1.05 1.09 1.11 1.13 1.03 0.84 0.68 0.57 0.51 0.47 0.50 0.57 0.52 0.45 0.47 0.49 0.48 0.48 0.47 0.44 0.41 0.40 0.40 0.42", "LAK, whole hole": "0.00 0.00 0.00 0.00 0.00 0.01 0.03 0.09 0.20 0.36 0.57 0.75 0.89 0.92 0.78 0.70 0.81 0.92 0.93 0.89 0.86 0.75 0.58 0.46 0.39 0.37 0.36 0.37 0.41 0.44 0.40 0.36 0.38 0.39 0.39 0.39 0.37 0.36 0.36 0.35 0.36"}, "peaks_in_eV_(and_Mb)": {"r²SCAN, whole hole": "534.5 (0.96), 536.8 (0.97), 542.4 (0.45), 544.4 (0.42)", "r²SCAN, half a hole": "537.9 (1.14), 542.0 (0.57), 544.0 (0.49)", "LAK, whole hole": "534.3 (0.93), 536.8 (0.94), 542.5 (0.44), 544.4 (0.39)"}, "edge_eV": {"r²SCAN, whole hole": 532.27, "r²SCAN, half a hole": 532.25, "LAK, whole hole": 532.18}, "mean_energy_eV": {"r²SCAN, whole hole": 538.79, "r²SCAN, half a hole": 539.1, "LAK, whole hole": 538.71}}, "absorption_with_the_defect": {"cross-section_in_Mb_at_every_0.5_eV_from_528_eV": {"r²SCAN, whole hole": "0.00 0.00 0.00 0.03 0.13 0.25 0.43 0.65 0.80 0.87 0.88 0.88 0.78 0.63 0.53 0.47 0.43 0.41 0.42 0.44 0.46 0.50 0.53 0.52 0.46 0.43 0.45 0.45 0.47 0.53 0.57 0.52 0.44 0.39 0.39 0.42 0.40 0.37 0.38 0.41 0.42", "r²SCAN, half a hole": "0.00 0.00 0.01 0.06 0.13 0.25 0.45 0.65 0.86 1.00 1.04 1.02 0.98 0.85 0.72 0.62 0.53 0.51 0.53 0.54 0.55 0.59 0.62 0.58 0.53 0.51 0.50 0.51 0.55 0.61 0.65 0.62 0.53 0.48 0.49 0.46 0.41 0.41 0.42 0.44 0.49", "LAK, whole hole": "0.00 0.00 0.01 0.05 0.15 0.27 0.46 0.68 0.81 0.87 0.88 0.89 0.77 0.60 0.50 0.44 0.40 0.39 0.39 0.41 0.44 0.47 0.50 0.49 0.43 0.41 0.42 0.42 0.45 0.52 0.56 0.52 0.44 0.40 0.40 0.42 0.39 0.36 0.38 0.40 0.41"}, "peaks_in_eV_(and_Mb)": {"r²SCAN, whole hole": "533.3 (0.88), 539.1 (0.53), 542.9 (0.57), 545.5 (0.42)", "r²SCAN, half a hole": "532.9 (1.04), 538.9 (0.62), 543.1 (0.65)", "LAK, whole hole": "533.3 (0.89), 539.2 (0.51), 542.9 (0.56)"}, "edge_eV": {"r²SCAN, whole hole": 530.49, "r²SCAN, half a hole": 530.49, "LAK, whole hole": 530.42}, "mean_energy_eV": {"r²SCAN, whole hole": 538.26, "r²SCAN, half a hole": 538.23, "LAK, whole hole": 538.19}}, "change_from_the_perfect_film_eV": {"edge": {"r²SCAN, whole hole": -1.77, "r²SCAN, half a hole": -1.76, "LAK, whole hole": -1.76}, "mean energy": {"r²SCAN, whole hole": -0.53, "r²SCAN, half a hole": -0.87, "LAK, whole hole": -0.52}}, "run_times": ["r²SCAN ground state, with core levels and field gradients, in VASP, 2 runs (173 to 174 atoms): 734 to 916 s each on 16 vCPUs (AMD EPYC, Intel Xeon).", "r²SCAN single point with a core hole, and its absorption at that density, in VASP, 2 runs (173 to 174 atoms): 2,264 to 2,652 s each on 16 vCPUs (AMD EPYC, Intel Xeon).", "r²SCAN single point with half a core hole, and its absorption at that density, in VASP, 2 runs (173 to 174 atoms): 2,124 to 2,313 s each on 16 vCPUs (Intel Xeon).", "LAK single point with a core hole, and its absorption at that density, in VASP, 2 runs (173 to 174 atoms): 2,232 to 2,433 s each on 16 vCPUs (AMD EPYC).", "LAK ground state, with core levels and field gradients, in VASP, 2 runs (173 to 174 atoms): 624 to 875 s each on 16 vCPUs (AMD EPYC)."]}